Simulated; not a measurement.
{"formula": "Fe5Co", "space_group": "P2/m", "property": "magnetic ground state among collinear orders", "method": {"name": "r²SCAN", "program": "dft", "known_error": "On metals of V to Ni other than oxides and halides in our tests, it told rightly whether a magnet has a net moment or is an antiferromagnet in 82 of 96, made strong magnets' net moments 14% too large on average, and gave moments to 13 of 22 that have no magnetic order. Its competing phases and elements may have used any of our builds. Put on one zero, their energies agreed within 0.13 meV per atom in nine of ten, but about one magnetic run in fifty ended in another state."}, "notes": ["The moments are spins alone, and a site's is that within a sphere whose radius is about 0.4 of its atom's shortest bond.", "A label such as Fe1 counts that element's sites, in the structure's order.", "Moments that are too large can reverse the polarisation's sign, as they do in iron.", "r²SCAN puts the magnetic metals Cr, Fe and Co too low in energy beside many of their compounds, so one that has been made can seem unstable, most of all where that element is among its competing phases.", "In our tests r²SCAN made most magnetic metals' net moments too large, a few by over half. A weak moment can be several times too large, and even a large one may not be real."], "caution": "Some of these results are doubtful; see the notes after them.", "values": {"magnetic_order": "ferromagnetic", "kind_of_order_is_decided_in_this_method": true, "net_moment_μB_per_formula_unit": 15.04, "magnetisation_T": 2.53, "site_moments_μB": {"Fe1": 2.76, "Fe2": 2.8, "Fe3": 2.79, "Co": 1.99}, "spin_polarisation_at_fermi_level_percent": -55, "list_of_orders": [{"order": "parallel spins", "energy_meV_per_magnetic_atom": 0}, {"order": "spins opposed in half of the Co–Fe3 pairs at 2.44 Å, half of the Co–Fe2 pairs at 2.45 Å, all of the Fe2–Fe2 pairs at 2.45 Å and none of the Fe1–Fe2 pairs at 2.46 Å", "energy_meV_per_magnetic_atom": 147}, {"order": "spins opposed in half of the Co–Fe3 pairs at 2.44 Å, none of the Co–Fe2 pairs at 2.45 Å, half of the Fe2–Fe2 pairs at 2.45 Å and half of the Fe1–Fe2 pairs at 2.46 Å", "energy_meV_per_magnetic_atom": 206}, {"order": "spins opposed in all of the Co–Fe3 pairs at 2.44 Å, none of the Co–Fe2 pairs at 2.45 Å, none of the Fe2–Fe2 pairs at 2.45 Å and all of the Fe1–Fe2 pairs at 2.46 Å", "energy_meV_per_magnetic_atom": 263}]}, "structure": {"cell": {"a": 2.48, "b": 4.02, "c": 6.953, "beta": 90.43}, "sites": [["Fe", "1a", 0, 0, 0], ["Fe", "2m", 0.3212, 0, 0.3351], ["Fe", "2n", 0.3297, 0.5, 0.8315], ["Co", "1f", 0, 0.5, 0.5]], "relaxed_in": "r²SCAN", "starting_structure": "a calculated one from the Alexandria database"}, "ground_state": {"method": "r²SCAN", "program": "dft", "energy_above_hull_meV_per_atom": 22}, "notes_on_the_results": {"notes": ["By their coarse meshes of k-points, the list's energies can be several meV off.", "The polarisation is averaged over about 0.1 eV, and is negative since it favours the minority spin.", "Another structure of this formula, one from Alexandria in space group Cmmm, lies 17 meV per atom below the crystal.", "This is the lowest state found from 35 collinear starts. The list's distances and energies, per Fe or Co atom, are from rougher runs with fewer k-points, on the structure relaxed from parallel spins. With the two compared states relaxed and with the full k-points, the best other state lies 135 meV per Fe or Co atom higher. The list leaves out further states, from +210 up."]}}